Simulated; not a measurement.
{"formula": "SrNi3Rh4O12", "space_group": "Im-3", "property": "Bader charges", "method": {"name": "r²SCAN+U (U = 2.4 eV on Ni), with Bader's analysis of the density", "program": "our DFT code", "known_error": "In our tests on over 100 crystals, our DFT code's and VASP's mean charges of an element differed by 0.01 e in the median, and by about 0.3 e at most, in perchlorates, where our DFT code's match a calculation with all the electrons."}, "notes": ["A Bader charge is not an oxidation state: in a salt it's usually smaller, and in an alloy it also counts how the atoms share the space.", "Our own script averages the atoms' charges, and gives any maximum of the density on a bond between two like atoms of a non-metal or metalloid to those atoms.", "Electrons between the atoms, as in an electride, count as an atom's unless the density has a maximum there.", "The remaining notes are on the crystal's structure and ground state.", "r²SCAN+U can choose the wrong magnetic order, or give one to a crystal that really has none."], "caution": "The crystal's structure or ground state is in some doubt; see the notes after the results.", "values": {"mean_charges_e": {"Sr": 1.62, "Ni": 1.4, "Rh": 1.58, "O": -1.01}, "mean_basin_volumes_Å3": {"Sr": 14.1, "Ni": 9.2, "Rh": 10.8, "O": 10.3}}, "structure": {"cell": {"a": 7.464}, "sites": [["Sr", "2a", 0, 0, 0], ["Ni", "6b", 0, 0.5, 0.5], ["Rh", "8c", 0.25, 0.25, 0.25], ["O", "24g", 0, 0.1777, 0.3117]], "relaxed_in": "r²SCAN+U (U = 2.4 eV on Ni)", "starting_structure": "a calculated one from the Open Quantum Materials Database"}, "ground_state": {"method": "r²SCAN+U", "program": "our DFT code", "energy_above_hull_meV_per_atom": 87, "magnetic_order": "ferrimagnetic", "kind_of_order_is_decided_in_this_method": false}, "notes_on_the_results": {"notes": ["The remaining notes are on the crystal's structure and ground state.", "The magnetic order is undecided, since the lowest states are too close to rank with confidence.", "The crystal comes out as a metal with its U, which suits insulators: a U favours moments, and an order of charges or orbitals that would open a gap can be missed.", "The ground state leaves out spin–orbit coupling, which is strong on Rh, and can change or remove the moments, and with them the order and any gap."]}, "run_times": {"this_property": ["Our DFT code, r²SCAN+U single point with Bader charges (20 atoms, 8×8×8 k-mesh, spin-polarised): 79 s on 16 vCPUs (Intel Xeon)."]}}